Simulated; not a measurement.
{"formula": "ScFe4Sn", "space_group": "F-43m", "property": "plasma frequency and Fermi velocity", "method": {"name": "r²SCAN", "program": "The DFT code and BoltzTraP2 26.3.1", "known_error": "In our tests on 28 metals, its plasma frequencies missed the measured ones by 13% in the median and were mostly too high, most of all in the magnets Fe and FeSn, at 1.7 and 2.6 times the measured."}, "notes": ["BoltzTraP2 interpolated the bands from 511 irreducible k-points. The sums over the Fermi surface are at 300 K, without spin–orbit coupling. The plasma frequency is Drude's, unscreened. All electrons are taken to have one mean free path λ, which isn't calculated. Correlations that make electrons heavier are left out.", "These are the figures of the magnetic order that is given, and can change much with that order.", "The remaining notes are on the crystal's structure and ground state.", "r²SCAN puts the magnetic metals Cr, Fe and Co too low in energy beside many of their compounds, so one that has been made can seem unstable, most of all where that element is among its competing phases.", "r²SCAN can give a metal moments that are too large, or that the real one lacks, and can choose the wrong order."], "values": {"plasma_frequency_eV": 3.12, "rms_fermi_velocity_1e5_m_per_s": 1.94, "resistivity_times_mean_free_path_1e-16_ohm_m2": 12.6, "spin_polarisation_of_current_percent": 57}, "structure": {"cell": {"a": 7.101}, "sites": [["Sc", "4a", 0, 0, 0], ["Fe", "16e", 0.626, 0.626, 0.626], ["Sn", "4c", 0.25, 0.25, 0.25]], "relaxed_in": "r²SCAN", "starting_structure": "a calculated one from the Alexandria database"}, "ground_state": {"method": "r²SCAN", "program": "dft", "energy_above_hull_meV_per_atom": 120, "magnetic_order": "ferromagnetic"}, "notes_on_the_results": {"notes": ["The mean plasma frequency is 2.76 eV for the majority spin and 1.45 eV for the minority spin, which add in squares. In these sums the two spins have 0.39 and 1.09 states per eV and atom, with root-mean-square velocities of 3.35 and 1.05 × 10⁵ m/s. With one relaxation time, the current's spin polarisation is 57%, in favour of the majority spin."]}, "run_times": {"this_property": ["r²SCAN single point with band energies, 2 runs (6 atoms, 1,024 k-points, spin-polarised): 19 s (bands at 35 k-points) and 27 s (bands at 84 k-points) on 4 vCPUs (AMD EPYC).", "r²SCAN single point with band energies, 5 runs (6 atoms, 1,024 k-points, spin-polarised): from 15 s (bands at 195 k-points) to 22 s (bands at 320 k-points) on 16 vCPUs (AMD EPYC), summing to 97 s.", "BoltzTraP2, band interpolation and Boltzmann transport, 4 runs (6 atoms): from 5 s (8 bands, 35 irreducible k-points) to 15 s (10 bands, 511 irreducible k-points) on 4 vCPUs (AMD EPYC), summing to 35 s.", "Together these used 31 vCPU-minutes."]}}